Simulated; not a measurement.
{"formula": "Pt5Ge2", "space_group": "C2/c", "property": "orbital make-up of the electronic states", "method": {"name": "r²SCAN, with Löwdin's projections of the states", "program": "our DFT code", "known_error": "In our tests on 61 crystals, our DFT code and VASP agreed within 0.05 eV on a centre and 1 point on a share nine times in ten, but another choice of orbitals often changes a share by 10 to 60% of itself, and typically moves a centre by 0.1 eV, or by 0.3 for an early metal's d and 0.7 for a metal's p."}, "notes": ["Our DFT code projects the states on free atoms' orbitals, made orthogonal by Löwdin's method, and our own script averages over energy, so counts and shares are approximate.", "A shell's centre is the mean energy of the middle 80% of its filled states, over all its element's atoms, and its marks are the means around their 10% and 90% points. Its count includes its share of the bonds, so a formally empty shell has one too.", "Energies are from the Fermi level, and states are counted down to −12 eV, or −17 for Ge 4s and Ge 4p. A shell may have gaps between its marks, so its centre is a mean and needn't be a level. Weight in a distant band can pull a mark far out, and the centre too.", "Densities of states are of both spins, and are converged to about 5%, except beside narrow peaks and in dips. Those at the Fermi level are averaged over about 0.1 eV, so beside a steep edge they take in its tail.", "The rest of the states lies in shells that aren't named, such as most elements' outer s, or in no orbital, as between the atoms. Most metals' empty p shells aren't projected on, so their neighbours' counts and shares take in part of that weight.", "These states are calculated without spin–orbit coupling, which would split Pt 5d."], "values": {"filled_shells": {"Pt 5d": {"electrons_per_atom": 9.0, "centre_eV": -3.5, "lower_mark_eV": -6.0, "upper_mark_eV": -1.2}, "Ge 4s": {"electrons_per_atom": 1.4, "centre_eV": -9.78, "lower_mark_eV": -11.6, "upper_mark_eV": -3.1}, "Ge 4p": {"electrons_per_atom": 2.7, "centre_eV": -4.99, "lower_mark_eV": -7.6, "upper_mark_eV": -1.4}}, "states_at_the_fermi_level_per_eV_per_atom": 0.39, "mean_states_per_eV_per_atom_in_ranges_from_the_fermi_level": {"−1.5 to 0 eV": 0.73, "−0.3 to 0 eV": 0.42, "0 to 0.3 eV": 0.36, "0 to 1.5 eV": 0.39}, "shares_at_the_fermi_level_percent": {"Pt 5d": 65, "Ge 4p": 16, "Ge 4s": 5, "the rest": 13}, "states_at_the_fermi_level_per_eV_per_atom_of_its_element": {"Pt 5d": 0.35, "Ge 4s": 0.071, "Ge 4p": 0.22}}, "structure": {"cell": {"a": 12.656, "b": 6.115, "c": 5.762, "beta": 93.73}, "sites": [["Pt", "4e", 0, 0.0429, 0.25], ["Pt", "8f", 0.119, 0.3029, 0.9602], ["Pt", "8f", 0.2251, 0.0754, 0.3358], ["Ge", "8f", 0.0882, 0.3044, 0.5293]], "relaxed_in": "r²SCAN", "starting_structure": "a calculated one from the Alexandria database"}, "ground_state": {"method": "r²SCAN", "program": "our DFT code", "energy_above_hull_meV_per_atom": 92, "magnetic_order": "none"}, "notes_on_the_results": {"notes": ["Within 1.5 eV of the Fermi level the density of states, per eV and atom and averaged over about 0.1 eV, is highest (1.11) at the lower end of that range. Within 1.5 eV of the Fermi level it is lowest (0.32) at the upper end of that range.", "The remaining notes are on the crystal's structure and ground state.", "Another structure of this formula, one from OQMD in space group C2/c too but with its atoms arranged differently, lies 88 meV per atom below the crystal."]}, "run_times": {"this_property": ["Our DFT code, r²SCAN single point with density of states (14 atoms, 294 k-points, 12×12×12 k-mesh for the density of states): 94 s on 16 vCPUs (Intel Xeon)."]}}